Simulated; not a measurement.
{"compound": "Ti(C12H20N)(C7H7)", "formula": "C19H27NTi", "g_per_mol": 317.3, "ligands_with_charges_guessed_from_their_bond_lengths": {"C12H20N": "CC(C)(C)c1ccc(C(C)(C)C)[n-]1, bound by 4 C and 1 N in the start", "C7H7": "C1=CC=C[CH-]C=C1, bound by 7 C in the start"}, "crystal": "This packing is hypothetical. The start is the measured structure of Zr(C12H20N)(C7H7) (at 100 K, Kreye et al., 2013, doi:10.1039/c2dt32433d; COD 7022359), with its Zr replaced by Ti. A real crystal of the compound, if there is one, may pack or join in another way, which would probably make it less volatile. As it's used here, it's in P2_1/c and is made of molecules, with 4 C19H27NTi in a primitive cell.", "method": "Plane-wave PAW DFT in VASP 6.6.1, at 520 eV, without spin–orbit coupling. rev-vdW-DF2 relaxed the crystal, with its cell and in its starting symmetry unless a mode at Γ proved clearly unstable, and the free molecule. r²SCAN-D4, r²SCAN+rVV10 and, in all but the dearest crystals, PBE0-D4 are single points on those structures. The compound is taken to stay this crystal and to evaporate whole: melting, other crystal forms, the loss of a ligand and decomposition weren't calculated, so a value doesn't show that it can be sublimed. Each molecule is in a cube that keeps it over 9 Å from its images, with a dipole correction. The crystal's k-mesh is 3×2×1 for its energies, in a primitive cell of 6.4×9.4×28.9 Å, and repeats over at least 10.5 Å for its relaxation. PBE0's exact exchange is cut off at 7 Å in both phases. No larger or smaller molecule was tried in the vapour. Its vibrations weren't calculated, so it has no vapour pressure, and the crystal's stability is untested.", "known_errors": ["In a check against measurements, rev-vdW-DF2 met our marks for enthalpies and temperatures, but missed our mark for changes between like compounds. They're mostly halides, carbonyls, cyclopentadienyls and β-diketonates, with no amide or alkoxide. Some vibrations, single points and gases' shapes were redone after its first scores.", "On 69 measured crystals the enthalpy's mean error was 13% in rev-vdW-DF2, 13% in r²SCAN-D4, 19% in r²SCAN+rVV10 and 11% in PBE0-D4, with biases of +8%, +3%, +17% and +3%. Part of that is the measurements', as two of one compound differ by 13% on average, in the 39 that have several. In rev-vdW-DF2 the change between 92 like pairs was off by 14 kJ/mol (81% of its mean size), with the right sign in 40 of the 53 changes of 10 kJ/mol or more.", "On 29, the kelvins at which a measured pressure is reached were off by 8%, 12%, 8% and 12%, in that order of methods, and the pressures by a mean 1.0, 1.6, 1.0 and 1.7 powers of ten. For the 16 metal-organics, hypothetical packings included, log10 of the calculated pressure over the measured one averaged +1.2, +1.9, +0.1 and +2.4, and 9 M(acac)3's entropies of sublimation were 12 to 20% too high, which r²SCAN+rVV10's high enthalpies offset.", "Hypothetical packings were off by 24% in 25 enthalpies and 15% in 6 temperatures, in rev-vdW-DF2. The worst temperature, ZrBr4's, was off by -44%.", "A second DFT program, our DFT code, repeated 44 early crystals' static energies on the same structures. It differed by a mean 1.5% in r²SCAN+rVV10, but was always lower in rev-vdW-DF2: by 4 to 7% for compounds with carbon, and by up to 18% for halides.", "In small crystals, 680 eV (six tested) or finer grids (five) moved the static energies by 0.6% at most. Another 3 Å on the least vacuum and the mesh's least repeat (eleven) moved them by up to 0.3%, or 2% in SbI3. A larger cell for the vibrations moved six crystals' entropies by up to 1.6%, and their lowest optical modes by up to 7%, but in 39 whose first cell had forces of over 0.04 eV/Å it moved the entropy by up to 6%, and in 17 of those a low mode by 10 to 58%. ", "For a random 30 early molecules of over 35 atoms, a longer search of the gas's shapes, from another seed, gained at most 0.6 kJ/mol (0.3% of the static energy). "], "spin": {"net_unpaired_electrons": "0", "about": "The lowest that was found in r²SCAN, for the molecule relaxed in each of its lower spins. It's held in both phases, with the crystal's molecules parallel.", "others_in_kJ_per_mol_above_it": {"2": 99}}, "sublimation": [{"change": "Ti(C12H20N)(C7H7), crystal → Ti(C12H20N)(C7H7), gas", "static_energy_kJ_per_mol": {"rev-vdW-DF2": 119.9, "r²SCAN-D4": 104.2, "r²SCAN+rVV10": 123.9, "PBE0-D4": 99.0, "range": "24.9 kJ/mol, 22% of their mean size"}, "enthalpy_at_298_K_kJ_per_mol_guessed_as_2RT_less": {"rev-vdW-DF2": 115.0, "r²SCAN-D4": 99.2, "r²SCAN+rVV10": 119.0, "PBE0-D4": 94.1, "range": "24.9 kJ/mol, 23% of their mean size"}}], "parts_of_the_first_static_energy_kJ_per_mol": {"parting_the_rigid_molecules_in_rev-vdW-DF2": 121.4, "their_relaxing_in_the_gas_in_rev-vdW-DF2": -1.4, "the_D4_term_of_r²SCAN-D4": 69.7, "the_D4_term_of_PBE0-D4": 110.4}, "in_rev-vdW-DF2": {"mean_bonds_Å": {"relaxed_crystal": {"Ti–N": 2.23, "Ti–C": 2.261}, "gas": {"Ti–N": 2.226, "Ti–C": 2.259}}, "crystal": {"density_g_per_cm3": 1.255, "short_contacts_between_molecules_Å": {"H···H": 2.13, "C···H": 2.74, "C···C": 3.4}, "space_group": "P2_1/c", "hall_symbol": "-P 2ybc", "cell_Å_and_degrees": [6.396, 28.924, 9.949, 90.0, 114.123, 90.0], "fractional_sites": "Ti 0.5149 0.8429 0.8700; N 0.3529 0.8957 0.9604; C 0.3473 0.9602 0.6257; C 0.2060 0.9924 0.8084; C 0.0221 0.9217 0.6629; C 0.3373 0.8296 0.1823; C 0.5015 0.9048 0.3017; C 0.7648 0.8387 0.3143; C 0.2494 0.9478 0.7385; C 0.5394 0.8628 0.2180; C 0.6192 0.8294 0.6879; C 0.7955 0.8133 0.8219; C 0.3773 0.8223 0.6339; C 0.7729 0.7869 0.9363; C 0.2527 0.7978 0.7018; C 0.5692 0.7697 0.9449; C 0.3381 0.7747 0.8406; C 0.6628 0.9191 0.9177; C 0.7451 0.8950 0.0544; C 0.4205 0.9197 0.8639; C 0.5501 0.8818 0.0791; H 0.5046 0.9811 0.6752; H 0.2212 0.9805 0.5349; H 0.3876 0.9288 0.5782; H 0.1364 0.9841 0.8904; H 0.0819 0.0149 0.7233; H 0.3656 0.0121 0.8646; H 0.0419 0.8914 0.6021; H 0.8911 0.9446 0.5845; H 0.9605 0.9094 0.7449; H 0.1790 0.8455 0.1027; H 0.3147 0.8209 0.2835; H 0.3655 0.7970 0.1351; H 0.6435 0.9297 0.3308; H 0.4903 0.8932 0.4041; H 0.3409 0.9229 0.2335; H 0.7997 0.8093 0.2560; H 0.7546 0.8251 0.4149; H 0.9108 0.8628 0.3472; H 0.6744 0.8537 0.6249; H 0.9652 0.8281 0.8487; H 0.2735 0.8410 0.5332; H 0.9295 0.7829 0.0365; H 0.0664 0.8012 0.6478; H 0.5924 0.7534 0.0491; H 0.2081 0.7626 0.8773; H 0.7678 0.9338 0.8657; H 0.9237 0.8880 0.1249"}, "gas": {"Ti(C12H20N)(C7H7)": {"search": "The learned potential OrbMol-v2 relaxed 24 shaken starts, with any groups turned, and no other isomer tried. DFT relaxed the shape that it has in the crystal's start, and the potential's lowest. They ended within 0.3 kJ/mol. One ring was then turned halfway to its next atom and it was relaxed again, which gained under 0.3 kJ/mol, if anything.", "ligand_atoms_at_bonding_distance": "Ti has 11 C and 1 N", "dipole_D": 2.05, "structure_Å": "Ti 0.379 0.729 0.273; N -0.351 -1.315 -0.224; C 1.438 -0.387 -3.444; C 0.138 -2.511 -3.116; C 2.112 -2.022 -1.654; C -3.124 -2.329 0.920; C -3.078 -0.136 2.143; C -1.259 -1.835 2.516; C 0.929 -1.390 -2.401; C -2.210 -1.216 1.482; C 1.510 2.444 -0.541; C 0.388 2.945 0.181; C 2.441 1.433 -0.152; C -0.103 2.534 1.455; C 2.474 0.674 1.053; C 0.429 1.545 2.338; C 1.579 0.724 2.160; C -0.912 0.369 -1.670; C -1.807 0.419 -0.563; C -0.042 -0.729 -1.443; C -1.450 -0.651 0.299; H 0.613 0.030 -4.042; H 2.130 -0.888 -4.139; H 1.974 0.447 -2.966; H -0.237 -3.243 -2.385; H 0.787 -3.036 -3.836; H -0.724 -2.096 -3.663; H 2.735 -1.252 -1.177; H 2.740 -2.588 -2.360; H 1.757 -2.707 -0.870; H -3.822 -1.924 0.170; H -3.713 -2.785 1.732; H -2.522 -3.116 0.441; H -2.461 0.694 2.522; H -3.633 -0.568 2.990; H -3.817 0.277 1.438; H -0.628 -1.064 2.984; H -0.598 -2.576 2.044; H -1.841 -2.333 3.307; H 1.604 2.798 -1.569; H -0.266 3.616 -0.378; H 3.162 1.137 -0.916; H -1.072 2.947 1.741; H 3.190 -0.149 1.070; H -0.179 1.323 3.217; H 1.711 -0.067 2.901; H -0.896 1.058 -2.512; H -2.596 1.152 -0.409"}}}, "run_times": ["r²SCAN single point on a molecule, to choose its spin, in VASP, 4 runs (48 atoms): 49 to 246 s each on 16 vCPUs (AMD EPYC).", "rev-vdW-DF2 relaxation of a molecule in VASP, 4 runs (48 atoms): 645 to 3,262 s each on 16 vCPUs (AMD EPYC).", "rev-vdW-DF2 relaxation of a crystal and its cell in VASP (192 atoms): 6,709 s on 16 vCPUs (AMD EPYC).", "single points on a crystal, up to r²SCAN+rVV10, in VASP (192 atoms): 1,672 s on 16 vCPUs (AMD EPYC).", "single points on a crystal, up to PBE0, in VASP (192 atoms): 6,784 s on 32 vCPUs (AMD EPYC).", "rev-vdW-DF2 single point on a molecule in its crystal's shape, in VASP (48 atoms): 144 s on 16 vCPUs (AMD EPYC).", "a search of a molecule's shapes, with the learned potential OrbMol-v2 (48 atoms): 182 s on 8 vCPUs (AMD EPYC).", "single points on a molecule, up to r²SCAN+rVV10, in VASP (48 atoms): 682 s on 16 vCPUs (AMD EPYC).", "single points on a molecule, up to PBE0, in VASP (48 atoms): 542 s on 16 vCPUs (AMD EPYC)."]}